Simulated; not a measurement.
{"formula": "Cs3Ag2I2Br3", "space_group": "I4/mmm", "property": "relaxed structure and formation energy", "method": {"name": "r²SCAN+rVV10", "program": "dft"}, "notes": ["A learned potential took the relaxation's first steps, and DFT finished it. No distortion of lower symmetry was looked for, except any that an order of spins or orbitals brings, so the crystal may be unstable against one.", "The values with spin–orbit coupling rest on a further run, with no atom moved. All the others leave it out.", "The hull is built from a list of measured and predicted phases of these elements, in the same method. Most of those were relaxed by a learned potential and then loosely by DFT, which in a few left the potential's cell as it was.", "In our tests the cohesive energies of 22 transition metals missed by 0.4 eV per atom on average, and a compound carries its elements' errors in proportion.", "A label such as Cs1 counts that element's sites, in the structure's order.", "The formation energy is relative to bcc Cs, fcc Ag, solid I₂ and solid Br₂.", "Our list of phases has no other structure of this formula, so none was compared.", "r²SCAN+rVV10 puts Cu's and Ag's filled d levels too high, so such a compound's gap is typically 1 to 2 eV too narrow, and can close."], "structure": {"cell": {"a": 5.485, "c": 28.247}, "sites": [["Cs", "2a", 0, 0, 0], ["Cs", "4e", 0, 0, 0.3643], ["Ag", "4e", 0, 0, 0.2139], ["I", "4d", 0, 0.5, 0.25], ["Br", "2b", 0, 0, 0.5], ["Br", "4e", 0, 0, 0.1209]], "relaxed_in": "r²SCAN+rVV10", "before_relaxation": {"source": "a calculated one from the Alexandria database", "space_group": "I4/mmm", "cell": {"a": 5.587, "c": 28.886}, "sites": [["Cs", "2a", 0, 0, 0], ["Cs", "4e", 0, 0, 0.3671], ["Ag", "4e", 0, 0, 0.2139], ["I", "4d", 0, 0.5, 0.25], ["Br", "2b", 0, 0, 0.5], ["Br", "4e", 0, 0, 0.1209]]}}, "values": {"formation_energy_eV_per_atom": -1.276, "energy_above_hull_meV_per_atom": 68, "cohesive_energy_eV_per_atom": 2.88, "band_gap_eV": 1.48, "gap_is_direct": false, "least_direct_gap_eV": 2.64, "density_g_per_cm3": 4.33, "volume_Å3_per_atom": 42.49, "magnetic_order": "none", "formation_energy_with_spin_orbit_eV_per_atom": -1.268, "band_gap_with_spin_orbit_eV": 1.46, "least_direct_gap_with_spin_orbit_eV": 2.38, "dimensions_of_bonding": 3, "is_polar": false, "nearest_neighbours_Å": {"Ag–Br": 2.63, "Ag–I": 2.93, "Cs–Br": 3.41}, "neighbours": {"Cs1": "6 Br (2 at 3.41 and 4 at 3.88 Å, the nearest two 180° apart) [CsBr₆ octahedron, uneven bonds]", "Cs2": "5 Br (1 at 3.83 and 4 at 3.90 Å), 4 I at 4.24 Å and 1 Ag at 4.25 Å", "Ag": "1 Br at 2.63 Å and 4 I at 2.93 Å [AgBrI₄ square pyramid]", "I": "4 Ag at 2.93 Å and 4 Cs at 4.24 Å", "Br1": "6 Cs (2 at 3.83 and 4 at 3.88 Å)", "Br2": "1 Ag at 2.63 Å and 5 Cs (1 at 3.41 and 4 at 3.90 Å)"}, "lowest_mixture_of_other_formulas": [{"formula": "CsBr", "space_group": "Pm-3m", "share_of_atoms": 0.6, "formation_energy_eV_per_atom": -2.06, "structure_is_from": "the Materials Project"}, {"formula": "AgI", "space_group": "P6_3mc", "share_of_atoms": 0.4, "formation_energy_eV_per_atom": -0.269, "structure_is_from": "the Materials Project"}], "energy_above_that_mixture_meV_per_atom": 68}, "notes_on_the_results": {"notes": ["Through its 4 I and 1 Br, Ag shares edges with 4 Ag, and corners with 4 Ag (Ag–I–Ag 139°). That count leaves out Cs.", "No moments survive from a start with parallel spins.", "The band gap is indirect, from the zone-boundary point k = (0.5, 0.5, 0.5) to the zone-boundary point k = (0, 0, 1). The least direct gap lies at a point near k = (0.06, 0.06, 1). Here k is in the reciprocal axes of the conventional cell."], "on_the_method": {"known_error": "On compounds with a large volume per atom in our tests, it missed measured formation enthalpies by 0.06 eV per atom and volumes by 1.7% on average. Its competing phases and elements may have used any of our builds. Put on one zero, their energies agreed within 0.13 meV per atom in nine of ten, but about one magnetic run in fifty ended in another state."}}, "run_times": {"relaxation_and_ground_state": ["The learned potential PET-MAD, first guess at the structure, which DFT may not use (10 atoms): 17 s on 4 vCPUs (AMD EPYC).", "r²SCAN+rVV10 single point, 2 runs (10 atoms, 25 k-points): 5 s and 15 s (spin-polarised) on 4 vCPUs (Intel Xeon).", "r²SCAN+rVV10 relaxation (10 atoms, 25 k-points, 6 steps): 34 s on 4 vCPUs (Intel Xeon).", "r²SCAN+rVV10 relaxation (10 atoms, 100 k-points, 2 steps): 16 s on 16 vCPUs (Intel Xeon).", "r²SCAN+rVV10 single point with band energies, 3 runs (10 atoms, 25 k-points): from 16 s (bands at 6 k-points) to 27 s (bands at 29 k-points) on 4 vCPUs (Intel Xeon), summing to 62 s.", "r²SCAN+rVV10+SOC single point with band energies (10 atoms, 25 k-points, bands at 11 k-points): 22 s on 16 vCPUs (Intel Xeon).", "Together these used 19 vCPU-minutes."]}}